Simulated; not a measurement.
{"formula": "TlAg2OsCl8", "space_group": "P-1", "property": "orbital make-up of the electronic states", "method": {"name": "r²SCAN+rVV10, with Löwdin's projections of the states", "program": "our DFT code", "known_error": "In our tests on 61 crystals, our DFT code and VASP agreed within 0.05 eV on a centre and 1 point on a share nine times in ten, but another choice of orbitals often changes a share by 10 to 60% of itself, and typically moves a centre by 0.1 eV, or by 0.3 for an early metal's d and 0.7 for a metal's p."}, "notes": ["Our DFT code projects the states on free atoms' orbitals, made orthogonal by Löwdin's method, and our own script averages over energy, so counts and shares are approximate.", "A shell's centre is the mean energy of the middle 80% of its filled states, over all its element's atoms, and its marks are the means around their 10% and 90% points. Its count includes its share of the bonds, so a formally empty shell has one too.", "Energies are from the valence-band top, and states are counted down to −12 eV, or −17 for Tl 6s, Tl 6p and Cl 3p. A shell may have gaps between its marks, so its centre is a mean and needn't be a level. Weight in a distant band can pull a mark far out, and the centre too.", "The shares of the highest filled and the lowest empty state are means over any states that are degenerate with them. Those within 0.3 eV can differ, since a flatter band nearby can outweigh that state.", "The rest of the states lies in shells that aren't named, such as most elements' outer s, or in no orbital, as between the atoms. Most metals' empty p shells aren't projected on, so their neighbours' counts and shares take in part of that weight.", "These states are calculated without spin–orbit coupling, which would split Os 5d and Tl 6p, and could mix or swap the make-up of the band edges.", "The remaining notes are on the crystal's structure and ground state.", "Without a U, the gap in r²SCAN+rVV10 of a compound with moments on an open d shell can be several times too narrow.", "The magnetic orders were compared without spin–orbit coupling, which is strong on Os, and can change which is lowest.", "r²SCAN+rVV10 can choose the wrong magnetic order, or give one to a crystal that really has none."], "caution": "The crystal's structure or ground state is in some doubt; see the notes after the results.", "structure": {"cell": {"a": 6.338, "b": 6.204, "c": 8.432, "alpha": 118.2, "beta": 90.23, "gamma": 95.45}, "sites": [["Tl", "1a", 0, 0, 0], ["Ag", "2i", 0.4764, 0.7482, 0.2188], ["Os", "1b", 0, 0, 0.5], ["Cl", "2i", -0.0085, 0.6717, 0.2107], ["Cl", "2i", 0.1688, 0.7793, 0.6082], ["Cl", "2i", 0.3246, 0.1596, 0.4524], ["Cl", "2i", 0.4708, 0.2906, 0.0929]], "relaxed_in": "r²SCAN+rVV10", "starting_structure": "a calculated one from the Alexandria database"}, "values": {"filled_shells": {"Tl 6s": {"electrons_per_atom": 2.0, "centre_eV": -3.7, "lower_mark_eV": -5.7, "upper_mark_eV": -1.1}, "Tl 6p": {"electrons_per_atom": 0.8, "centre_eV": null, "lower_mark_eV": null, "upper_mark_eV": -1.3}, "Ag 4d": {"electrons_per_atom": 9.8, "centre_eV": -2.34, "lower_mark_eV": -3.8, "upper_mark_eV": -0.9}, "Os 5d": {"electrons_per_atom": 5.9, "centre_eV": -4.22, "lower_mark_eV": -6.1, "upper_mark_eV": -0.9}, "Cl 3p": {"electrons_per_atom": 5.4, "centre_eV": -3.16, "lower_mark_eV": -5.7, "upper_mark_eV": -1.0}}, "shares_within_0.3_eV_of_the_valence_band_top_percent": {"Cl 3p": 57, "Ag 4d": 32, "Os 5d": 7, "Tl 6s": 1, "the rest": 2}, "shares_within_0.3_eV_of_the_conduction_band_bottom_percent": {"Os 5d": 51, "Cl 3p": 38, "Ag 4d": 8, "Tl 6p": 1, "the rest": 2}, "shares_of_the_highest_filled_state_percent": {"Cl 3p": 62, "Ag 4d": 35, "Tl 6s": 1, "the rest": 2}, "shares_of_the_lowest_empty_state_percent": {"Os 5d": 47, "Cl 3p": 37, "Ag 4d": 12, "Tl 6s": 1, "Tl 6p": 1, "the rest": 3}}, "ground_state": {"method": "r²SCAN+rVV10", "program": "our DFT code", "energy_above_hull_meV_per_atom": 49, "magnetic_order": "antiferromagnetic"}, "notes_on_the_results": {"notes": ["Part of Tl 6p lies far down, among the s bands, which pull its lower mark down to −15.8 eV, and can pull its centre too, which comes out at −6.02 eV, so neither is given as a value.", "The remaining notes are on the crystal's structure and ground state.", "The crystal's relaxation moved far from the starting structure."]}, "run_times": {"this_property": ["Our DFT code, r²SCAN+rVV10 single point with density of states (24 atoms, 100 k-points, 392-point k-mesh for the density of states, spin-polarised): 5.8 min on 16 vCPUs (Intel Xeon)."]}}